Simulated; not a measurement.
{"formula": "Mo12NiAl3", "space_group": "Pmmm", "property": "orbital make-up of the electronic states", "method": {"name": "r²SCAN, with Löwdin's projections of the states", "program": "our DFT code", "known_error": "In our tests on 61 crystals, our DFT code and VASP agreed within 0.05 eV on a centre and 1 point on a share nine times in ten, but another choice of orbitals often changes a share by 10 to 60% of itself, and typically moves a centre by 0.1 eV, or by 0.3 for an early metal's d and 0.7 for a metal's p."}, "notes": ["Our DFT code projects the states on free atoms' orbitals, made orthogonal by Löwdin's method, and our own script averages over energy, so counts and shares are approximate.", "A shell's centre is the mean energy of the middle 80% of its filled states, over all its element's atoms, and its marks are the means around their 10% and 90% points. Its count includes its share of the bonds, so a formally empty shell has one too.", "Energies are from the Fermi level, and states are counted down to −12 eV, or −17 for Mo 4d and Al 3p. A shell may have gaps between its marks, so its centre is a mean and needn't be a level. Weight in a distant band can pull a mark far out, and the centre too.", "Densities of states are of both spins, and are converged to about 5%, except beside narrow peaks and in dips. Those at the Fermi level are averaged over about 0.1 eV, so beside a steep edge they take in its tail.", "The rest of the states lies in shells that aren't named, such as most elements' outer s, or in no orbital, as between the atoms. Most metals' empty p shells aren't projected on, so their neighbours' counts and shares take in part of that weight."], "values": {"filled_shells": {"Mo 4d": {"electrons_per_atom": 5.3, "centre_eV": -2.58, "lower_mark_eV": -4.6, "upper_mark_eV": -0.7}, "Ni 3d": {"electrons_per_atom": 8.7, "centre_eV": -2.02, "lower_mark_eV": -3.5, "upper_mark_eV": -0.5}, "Al 3p": {"electrons_per_atom": 2.2, "centre_eV": -3.19, "lower_mark_eV": -5.1, "upper_mark_eV": -1.0}}, "states_at_the_fermi_level_per_eV_per_atom": 0.5, "mean_states_per_eV_per_atom_in_ranges_from_the_fermi_level": {"−1.5 to 0 eV": 0.93, "−0.3 to 0 eV": 0.66, "0 to 0.3 eV": 0.44, "0 to 1.5 eV": 0.54}, "shares_at_the_fermi_level_percent": {"Mo 4d": 75, "Ni 3d": 14, "Al 3p": 4, "the rest": 7}, "states_at_the_fermi_level_per_eV_per_atom_of_its_element": {"Mo 4d": 0.5, "Ni 3d": 1.12, "Al 3p": 0.12}}, "structure": {"cell": {"a": 4.928, "b": 4.921, "c": 9.86}, "sites": [["Mo", "2i", 0.2484, 0, 0], ["Mo", "2j", 0.2515, 0, 0.5], ["Mo", "2r", 0, 0.5, 0.1243], ["Mo", "2r", 0, 0.5, 0.3747], ["Mo", "4v", 0.5, 0.2495, 0.2468], ["Ni", "1f", 0.5, 0.5, 0], ["Al", "1h", 0.5, 0.5, 0.5], ["Al", "2q", 0, 0, 0.2495]], "relaxed_in": "r²SCAN", "starting_structure": "a calculated one from the Materials Project"}, "ground_state": {"method": "r²SCAN", "program": "our DFT code", "energy_above_hull_meV_per_atom": 46, "magnetic_order": "none"}, "notes_on_the_results": {"notes": ["Within 1.5 eV of the Fermi level the density of states, per eV and atom and averaged over about 0.1 eV, is highest (1.12) at −1.35 eV. Within 1.5 eV of the Fermi level it is lowest (0.43) at +0.25 eV."]}, "run_times": {"this_property": ["Our DFT code, r²SCAN single point with density of states (16 atoms, 196 k-points, 1,274-point k-mesh for the density of states): 54 s on 16 vCPUs (Intel Xeon)."]}}